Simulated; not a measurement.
{"formula": "C20H20N10NiO2S4", "space_group": "P-1", "property": "band gap", "method": {"name": "HSE06, without phonons or spin–orbit coupling, but for the values that name the coupling", "program": "dft", "known_error": ""}, "notes": ["If this gap lies between the filled and the empty d levels of Ni, HSE06 may overstate it, since in pyrite it sets such levels over 1 eV farther apart than GW does (Zhang and Jiang, 2021, Front. Chem. 9, 747972).", "HSE06's band edges were sought on its k-mesh, at points where the ground state's bands lie at or near their edges, and where its own levels pointed to a narrower gap. So a place that symmetry doesn't fix is usually taken from those bands, and is only rough.", "Coordinates of k are in the reciprocal axes of the conventional cell."], "structure": {"cell": {"a": 7.323, "b": 7.528, "c": 11.981, "alpha": 93.03, "beta": 106.89, "gamma": 112.65}, "sites": [["Ni", "1a", 0, 0, 0], ["C", "2i", 0.0312, 0.3918, 0.306], ["C", "2i", 0.0562, 0.7488, 0.6305], ["C", "2i", 0.0642, 0.6296, 0.8149], ["C", "2i", 0.0841, 0.3149, 0.4943], ["C", "2i", 0.2391, 0.9157, 0.6852], ["C", "2i", 0.2305, 0.5427, 0.3897], ["C", "2i", 0.2487, 0.7979, 0.8707], ["C", "2i", 0.2839, 0.1191, 0.2848], ["C", "2i", 0.3344, 0.9384, 0.8071], ["C", "2i", 0.4265, 0.3724, 0.1837], ["O", "2i", 0.0633, 0.239, 0.5809], ["N", "2i", 0.2508, 0.4844, 0.4992], ["N", "2i", 0.2955, 0.077, 0.3926], ["N", "2i", 0.3703, 0.6985, 0.3775], ["N", "2i", 0.4165, 0.2982, 0.2812], ["N", "2i", 0.4206, 0.4484, 0.8004], ["H", "2i", 0.0013, 0.4785, 0.1348], ["H", "2i", 0.1857, 0.9501, 0.4008], ["H", "2i", 0.3044, 0.0255, 0.6358], ["H", "2i", 0.3265, 0.8199, 0.9654], ["H", "2i", 0.3018, 0.3843, 0.721], ["H", "2i", 0.3287, 0.7218, 0.2926], ["H", "2i", 0.3746, 0.5628, 0.5772], ["H", "2i", 0.4126, 0.166, 0.4686], ["H", "2i", 0.3956, 0.3935, 0.8727], ["H", "2i", 0.4782, 0.0672, 0.8531], ["S", "2i", 0.1035, 0.9245, 0.1707], ["S", "2i", 0.266, 0.2772, 0.037]], "relaxed_in": "r²SCAN+rVV10", "starting_structure": "a measured one from the Crystallography Open Database"}, "values": {"band_gap_eV": 3.0, "gap_type": "indirect", "valence_top_at": "zone-boundary point k = (0, 0.5, 0)", "conduction_bottom_at": "near k = (−0.53, 0.22, 0.43)", "least_direct_gap_eV": 3.05, "least_direct_gap_at": "near k = (−0.53, 0.22, 0.43)", "band_gap_with_spin_orbit_eV": 2.98}, "ground_state": {"method": "r²SCAN+rVV10", "program": "dft", "energy_above_hull_meV_per_atom": 144, "band_gap_eV": 1.66, "magnetic_order": "none"}, "notes_on_the_results": {"notes": ["The gap with spin–orbit coupling is HSE06's, less the 0.02 eV that the coupling takes from the gap in r²SCAN on this structure."]}, "run_times": {"this_property": ["HSE06 single point with band energies (57 atoms, 18 k-points, bands at 8 k-points): 43 s on 32 vCPUs (Intel Xeon).", "r²SCAN single point, 2 runs (57 atoms): 23 s (18 k-points) and 30 s (75 k-points) on 16 vCPUs (Intel Xeon).", "r²SCAN single point with band energies, 3 runs (57 atoms, 18 k-points): from 11 s (bands at 30 k-points) to 49 s (bands at 96 k-points) on 16 vCPUs, summing to 88 s.", "r²SCAN+SOC single point with band energies (57 atoms, 18 k-points, with a search for the band edges over many further k-points): 64 s on 16 vCPUs (Intel Xeon).", "Together these used 78 vCPU-minutes.", "Of these, the runs added for a study of the band edges with spin–orbit coupling (methods run: r²SCAN, r²SCAN+SOC) used 55 vCPU-minutes.", "A calculation may also rest on runs that weren't added for it."]}}